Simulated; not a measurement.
{"formula": "SrAu2SiTe4", "space_group": "I222", "property": "Bader charges", "method": {"name": "r²SCAN+rVV10, with Bader's analysis of the density", "program": "our DFT code", "known_error": "In our tests on over 100 crystals, our DFT code's and VASP's mean charges of an element differed by 0.01 e in the median, and by about 0.3 e at most, in perchlorates, where our DFT code's match a calculation with all the electrons."}, "notes": ["A Bader charge is not an oxidation state: in a salt it's usually smaller, and in an alloy it also counts how the atoms share the space.", "Our own script averages the atoms' charges, and gives any maximum of the density on a bond between two like atoms of a non-metal or metalloid to those atoms.", "The values leave out spin–orbit coupling.", "The remaining notes are on the crystal's structure and ground state.", "The ground state's two gaps alone don't show whether spin–orbit coupling has inverted the bands.", "Without spin–orbit coupling, a narrow gap in r²SCAN+rVV10 of a compound of Sb, Te, Hg or Tl can be too wide as well as too narrow."], "structure": {"cell": {"a": 7.181, "b": 8.289, "c": 8.372}, "sites": [["Sr", "2a", 0, 0, 0], ["Au", "4h", 0.5, 0.3236, 0], ["Si", "2d", 0, 0.5, 0], ["Te", "8k", 0.2019, 0.3261, 0.1796]], "relaxed_in": "r²SCAN+rVV10", "starting_structure": "a calculated one from the Alexandria database"}, "values": {"mean_charges_e": {"Sr": 1.54, "Au": -0.24, "Si": 0.82, "Te": -0.47}, "mean_basin_volumes_Å3": {"Sr": 22.2, "Au": 28.4, "Si": 16.0, "Te": 38.5}}, "ground_state": {"method": "r²SCAN+rVV10", "program": "our DFT code", "energy_above_hull_meV_per_atom": 60, "magnetic_order": "none"}, "run_times": {"this_property": ["Our DFT code, r²SCAN+rVV10 single point with Bader charges (8 atoms, 192 k-points): 31 s on 4 vCPUs (AMD EPYC)."]}}